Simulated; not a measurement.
{"formula": "Ba5Au4In", "space_group": "P4/mmm", "property": "electric field gradients and quadrupole couplings", "method": {"name": "r²SCAN", "program": "dft", "known_error": "These runs use's own PAW data, which differ from the ground state's."}, "notes": ["The gradients are for atoms at rest. Vzz is the tensor's principal value of largest size. A coupling is the size of eQVzz/h, for the isotope's tabulated quadrupole moment Q (Stone, IAEA, INDC(NDS)-0833, 2021). A site's number counts its element's sites in the structure's order.", "Spin–orbit coupling is left out, which can move the gradients at and beside Au and In. In our tests it moved some heavy elements' by next to nothing, and Bi's in Bi₂Se₃ by over half."], "caution": "Some of these results are doubtful; see the notes after them.", "values": {"sites": {"Ba1": {"Vzz_1e21_V_per_m2": 0.09, "asymmetry": 0.0, "isotope": "137Ba", "quadrupole_coupling_size_MHz": 0.542, "highest_NQR_line_MHz": 0.271}, "Ba2": {"Vzz_1e21_V_per_m2": 0.69, "asymmetry": 0.0, "isotope": "137Ba", "quadrupole_coupling_size_MHz": 3.92, "highest_NQR_line_MHz": 1.96}, "Ba3": {"Vzz_1e21_V_per_m2": -1.47, "asymmetry": 0.0, "isotope": "137Ba", "quadrupole_coupling_size_MHz": 8.42, "highest_NQR_line_MHz": 4.21}, "Au1": {"Vzz_1e21_V_per_m2": 2.46, "asymmetry": 0.0, "Vzz_axis": "along c", "isotope": "197Au", "quadrupole_coupling_size_MHz": 32.6, "highest_NQR_line_MHz": 16.3}, "Au2": {"Vzz_1e21_V_per_m2": -1.96, "asymmetry": 0.0, "Vzz_axis": "along c", "isotope": "197Au", "quadrupole_coupling_size_MHz": 25.9, "highest_NQR_line_MHz": 12.9}, "In": {"Vzz_1e21_V_per_m2": -10.9, "asymmetry": 0.0, "isotope": "115In", "quadrupole_coupling_size_MHz": 203, "highest_NQR_line_MHz": 33.9}}}, "structure": {"cell": {"a": 4.007, "c": 20.57}, "sites": [["Ba", "1a", 0, 0, 0], ["Ba", "2g", 0, 0, 0.1928], ["Ba", "2g", 0, 0, 0.3865], ["Au", "2h", 0.5, 0.5, 0.0962], ["Au", "2h", 0.5, 0.5, 0.289], ["In", "1d", 0.5, 0.5, 0.5]], "relaxed_in": "r²SCAN", "starting_structure": "a calculated one from the Alexandria database"}, "ground_state": {"method": "r²SCAN", "program": "dft", "energy_above_hull_meV_per_atom": 36, "magnetic_order": "none"}, "notes_on_the_results": {"notes": ["At Au1, a coarser mesh of k-points changes the gradient by 5%.", "By Löwdin's projections in the DFT code, Au1's d orbitals hold 9.72 electrons, and dxy + dx²−y² − (dxz + dyz)/2 − dz² is 0.00, with z along the axis of Vzz; Au2's d orbitals hold 9.73 electrons, and dxy + dx²−y² − (dxz + dyz)/2 − dz² is 0.00, with z along the axis of Vzz. These counts move charge from anions to cations, so they compare only between sites with like neighbours, and to about 0.03 electron. A positive imbalance makes Vzz more positive, but uneven p orbitals, which aren't counted, often outweigh it.", "The gradient at Au1 and Au2 is less sure than the known error says. Those of linear gold(I) were 11 to 38% too small, and those of square-planar gold(III) up to 1.9 mm/s off, most of all where the measured one is near zero.", "At Ba1, Ba2, Ba3 and In, a coarser mesh of k-points may change the gradient by up to a quarter, or by 0.04 × 10²¹ V/m² where it is small."]}, "run_times": {"this_property": ["r²SCAN single point with electric field gradients (10 atoms, 1,200 k-points): 2.9 min on 4 vCPUs (Intel Xeon).", "r²SCAN single point with electric field gradients on a coarser k-mesh as a check (10 atoms, 576 k-points): 24 s on 4 vCPUs (Intel Xeon).", "r²SCAN single point (10 atoms, 324 k-points): 33 s on 4 vCPUs (AMD EPYC).", "Together these used 15 vCPU-minutes."]}}